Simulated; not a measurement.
{"fragment": "CH2OH", "formula": "CH3O", "covered_by": "(Cp)*, 3 in the cell, or 1.9 a nm²", "abbreviations": {"Cp": "cyclopentadienyl, C5H5"}, "face": "Ru(0001)", "about": "Part of a network of reactions for the thermal atomic layer deposition of Ru on itself. The slab was cut from the crystal at rev-vdW-DF2's lattice (a = 2.711, c = 4.276 Å), and is 6.4 Å thick, with its lowest 50% of atoms held. In rev-vdW-DF2's tests of this slab with Cl, CO and an adatom, a finer k-mesh than the energies' moved an energy of adsorption by up to 0.01 eV (0.5%), a wider cell (where the site was the same) by 0.01 eV (0.6%), and more held layers by 0.07 eV (3.3%), where the percentages are of those energies' mean size.", "method": "Plane-wave PAW DFT in our DFT code. rev-vdW-DF2 made the structures and vibrations, from starts that learned potentials proposed, and r²SCAN+rVV10, optB88-vdW and RPBE are single points on those structures. optB88-vdW is close kin to rev-vdW-DF2, so their agreement shows little. RPBE has no dispersion, so it binds large fragments too weakly, to the slab and to each other. A star marks what is adsorbed. Energies are electronic, with no zero-point energy unless they say so. PET-MAD ran with D3 dispersion. The slab is Ru100, with its lowest 50 atoms held, in a cell of 1.59 nm² by 22.5 Å, with a dipole correction. Its k-mesh is 2×2 shifted for structures and 3×3 shifted for energies, which are extrapolated from a Gaussian smearing of 0.2 eV. Each energy had a search for lower electronic states. rev-vdW-DF2's also tested for a magnet, and the other methods have spin only where it found one. In a bond or a structure the slab's atoms are marked (s) and the layer's (l), and z is from the slab's highest atom under the layer alone. Atoms count as bonded within 1.22 times the sum of their covalent radii plus 0.1 Å, and hollows of different stacking aren't told apart. Wavenumbers are with the slab held still, so by the reduced mass the stretch of a bond to one of its atoms is too low, by up to about half where that atom is much the lighter. The layer is held still too, so the stretch of a heavy atom's bond to one of its light atoms can be several times too low. The layer's copies are spectators, and whatever the equation names is added to them. Every structure has that same count, which stay whole on the slab but are arranged anew, and its energy is taken against the layer alone, as its own search arranged it, which needn't be the lowest way. What is added can squeeze the spectators into the rest of a small cell, which can cost more than on a wide face at this coverage. Only a metal atom that is added, bare or in a complex, may bond to spectators, and not if one of its ligands is their like. Any other bond to one counts as another species, and so as another step. Whether such a layer would form, or last at a process's temperature, isn't tested here.", "the_layer_alone_in_rev-vdW-DF2": {"copies_by_their_bonds": {"C to 1 Ru (×5)": 3}}, "known_errors": ["Against 9 binding energies of H, O and small molecules on Ru, Rh and Ir, derived from measurements, the mean absolute error was 0.33 eV (29% of the mean size) in rev-vdW-DF2, 0.49 (43%) in r²SCAN+rVV10, 0.33 (29%) in optB88-vdW and 0.29 (25%) in RPBE. In rev-vdW-DF2, all of them were too strong. RPBE's error is mostly that of NH₃ and two alkanes, which it binds too weakly or not at all. In rev-vdW-DF2, 7 differences between them of over 0.2 eV (0.61 on average) were 25% off, and 100% had the right sign. So rev-vdW-DF2 missed our pass mark (0.2 eV and 25%, with differences under 50% off and 85% right in sign). Trends between faces are barely tested. No measured case had a halogen, a precursor or a large ligand, or was on Mo or a compound.", "That check is of clean faces. Among spectators only two values were checked, water's binding among O on Ru and CO's barrier to burning among O on Rh (with 0.44 of a layer, against the measured 0.5), and the mean absolute error was 0.18 eV (20% of the mean size) in rev-vdW-DF2, 0.33 (37%) in r²SCAN+rVV10, 0.18 (21%) in optB88-vdW and 0.27 (30%) in RPBE. These are too few for a pass.", "A lower arrangement may exist. A fragment that is no step's reactant has seldom had such a start.", "Of 161 random states and tops on covered faces, a search twice as long from another seed found one lower by over 0.1 eV for 29 (18%), by 1.12 eV at most, and only a higher one for 25. It found one for 1 of the 2 that had none.", "In 14 random cases with no spin in the narrower cells, VASP's r²SCAN+rVV10 gave the saddles' heights over their two ends within 0.008 eV of this program's on average (1.0% of their mean size), and 0.04 eV at worst."], "search": "The learned potential PET-MAD relaxed 73 starts, and then 32 changes to the lowest. Some were set aside, as a spectator broke up (8 starts); it bonded to a spectator (4 starts). Another learned potential relaxed the lowest again. DFT relaxed 4 of the proposed structures.", "reaction": "CH4(g) + H2O(g) → CH2OH* + 1.5 H2(g)", "its_energy_eV": {"covered": {"rev-vdW-DF2": 0.95, "r²SCAN+rVV10": 0.93, "optB88-vdW": 0.97, "RPBE": 2.0, "range": "1.07 eV, 88% of their mean size (0.04 eV without RPBE)", "signs": "agree"}, "clean": {"rev-vdW-DF2": 0.78, "r²SCAN+rVV10": 0.74, "optB88-vdW": 0.83, "RPBE": 1.71}}, "rise_from_the_clean_face_eV": {"rev-vdW-DF2": 0.17, "r²SCAN+rVV10": 0.19, "optB88-vdW": 0.15, "RPBE": 0.29, "range": "0.14 eV, 70% of their mean size (0.04 eV without RPBE)", "signs": "agree"}, "in_rev-vdW-DF2": {"bonded": "C to 2 Ru; O to 1 Ru", "bonded_on_the_clean_face": "C to 2 Ru; H to 1 Ru; O to 1 Ru", "bonds_to_the_slab_Å": {"C1–Ru(s)": [2.12, 2.54], "O4–Ru(s)": [2.31]}, "own_bonds_Å": {"C1–H2": 1.11, "C1–H3": 1.13, "C1–O4": 1.47, "O4–H5": 0.99}, "bader_charge_e": -0.32, "bader_charges_e": {"C1": 0.15, "H2": 0.03, "H3": -0.01, "O4": -1.02, "H5": 0.54}, "work_function_eV": {"the_layer_alone": 3.97, "with_it": 3.85}, "wavenumbers_cm-1": "128 165 230 279 445 500 575 818 1030 1155 1244 1361 2650 2904 3417", "to_the_nearest_spectators_Å": ["O4–H(l) 2.27", "H2–H(l) 2.55", "H5–H(l) 3.49"], "structure_Å": "C1 0.00 0.00 1.80; H2 0.75 0.22 2.58; H3 -0.23 -1.09 1.96; O4 -1.27 0.66 2.13; H5 -1.08 1.63 2.18; Ru(s) -0.46 -1.62 -0.10; Ru(s) 0.79 0.69 -0.05; Ru(s) -1.90 0.75 -0.09; H(l) -2.61 -1.13 2.55; H(l) 3.28 -0.11 2.54; H(l) -2.39 4.84 2.55"}, "notes": ["Some of the clean face's values are from a cell of another width."], "run_times": ["a search for a fragment's layers with the learned potential PET-MAD (180 atoms): 3,117 s on 16 vCPUs (AMD EPYC).", "anneals by molecular dynamics, and relaxations with a learned potential, and not DFT (130 atoms): 112 s on one shared H100.", "relaxations with a learned potential, and not DFT, 2 runs (130 to 135 atoms): 1 to 3 s each on one shared H100.", "rev-vdW-DF2 relaxation of a slab in our DFT code, 8 runs (130 to 135 atoms): 353 to 3,046 s each on 16 vCPUs (AMD EPYC, Intel Xeon).", "rev-vdW-DF2 single point on a slab in our DFT code, with a search for lower electronic states, 4 runs (130 to 135 atoms): 76 to 1,208 s each on 16 vCPUs (AMD EPYC).", "a search for a fragment's poses with the learned potential PET-MAD (105 atoms): 283 s on 16 vCPUs (Intel Xeon).", "a search for a fragment's poses among spectators with the learned potential PET-MAD (135 atoms): 931 s on 16 vCPUs (Intel Xeon).", "r²SCAN+rVV10 single point on a slab in our DFT code, with a search for lower electronic states, 2 runs (130 to 135 atoms): 433 to 1,088 s each on 16 vCPUs (AMD EPYC, Intel Xeon).", "optB88-vdW single point on a slab in our DFT code, with a search for lower electronic states, 2 runs (130 to 135 atoms): 118 to 132 s each on 16 vCPUs (AMD EPYC).", "RPBE single point on a slab in our DFT code, with a search for lower electronic states, 2 runs (130 to 135 atoms): 103 to 126 s each on 16 vCPUs (AMD EPYC).", "rev-vdW-DF2 force constants of an adsorbate by finite differences in our DFT code (135 atoms): 1,567 s on 16 vCPUs (Intel Xeon)."]}